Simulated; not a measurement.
{"what": "The passage of one Y atom through monolayer h-BN with a six-atom hole (one ring).", "series": ["Metals through monolayer h-BN with a six-atom hole (one ring) (the metal changes)", "Y through openings in monolayer h-BN (the opening changes)", "Y through sheets with a six-atom hole (one ring) (the sheet changes)"], "method": "Plane-wave PAW DFT in our DFT code, with a smooth cutoff about 510 eV, Gaussian smearing of 0.01 eV, a dipole correction and a search for lower electronic states at each minimum and top. Structures, and every value that names no other method, are from r²SCAN+rVV10 on Γ alone, at its own lattice constant. The values of HSE06+rVV10, rev-vdW-DF2, RPBE are single points at those structures, and not their own minima or saddles. HSE06's rVV10 has our DFT code's own fitted damping. RPBE has no dispersion. The periodic cell is neutral, with one guest, and the sheet free-standing, with no substrate, metal film or field. Energies are static, with no zero-point or thermal terms, and with collinear spin and no spin–orbit coupling.", "search": "The learned potential PET-MAD-S 1.6 proposed the structures: it dropped the atom on up to ten spots of each face (or of one, where they're alike) and put it at 16 random places in the sheet, all within 3.5 Å of the defect's middle. The minima and tops given here were then relaxed in r²SCAN+rVV10, with every atom free and the cell fixed, the tops by a climbing elastic band. The atom was also dropped into the widest channel in r²SCAN+rVV10 itself. The path is the lowest over all those hops, which may be joined through copies by symmetry. Hops that looked far lower than the highest weren't climbed. No path was tried on which the atom stays behind in place of one of the sheet's, so a lower route may exist.", "lab_check": "The barriers are unchecked, as we found no measured one for a metal's passage through a known opening. Against related measurements, mostly on supported sheets or bulk crystals, r²SCAN+rVV10 missed two of our marks. Taking a top under the free atom's energy plus 0.3 eV as passable, it gave 4 of 5 reported outcomes (3 of them inferred with DFT's help), but not the only one that was blocked, Au at bilayer silica. For K on graphene it gave a binding 46% (0.46 eV) stronger, and a height just over 7% lower, than those on graphite, against marks of 25% and 7%. It met our marks on 6 bond lengths in graphene's holes (1.2% off on average; 4 are EXAFS fits of N-doped carbon powders) and on adatoms' sites and magnetism (5 of 6 right, but not Co's site).", "known_errors": "The search can miss a lower path or minimum. A second one, with other random starts and twice the effort, moved 5 of 58 random cases' barriers by over 0.1 eV: one down by 0.4 eV (53%), and four up by 8 to 14%. Another learned potential led DFT to a barrier over 0.1 eV lower in 2 of 27 (by 4 to 5%), and to such a deeper minimum in 1 of 28 (by 7% of its binding). Cells about twice as large moved 10 barriers by 0.05 eV on average (1.5% of their mean, but 45% of the smallest), and their binding energies by up to 7%, though the cases that depend most on the k-mesh weren't among them. In 4 cases VASP, on the same structures, differed by up to 0.02 eV in the barrier (at most 8%) and up to 0.13 eV in the binding energy (29% of that one).", "definitions": "A minimum counts if the guest has pulled none of the sheet's atoms from its place and lies within 4.3 Å of the defect's axis, or else only where no other was found. A landing is the lowest such one that an atom dropped from that side relaxed into, which can lie within the sheet, or at which the proposed paths stopped at over 0.5 Å from the middle on that side, if the way from there has the same top. A barrier is the path's top over that landing, so it leaves out the energy to get away again afterwards. The binding energy is the free atom's and the empty sheet's, less that of the deepest minimum that counts, which needn't lie on the path. A height is over the sheet's middle plane, as that lies about the atom. The solid metal is hcp Y.", "empty_sheet": {"cell": "B33N33", "unstrained_lattice_constant_A": 2.499, "faces_are_alike": true, "widest_straight_channel_radius_to_the_nuclei_A": 2.84, "buckling_A": 0.01, "cell_moment_muB": {"r²SCAN+rVV10": 0.0, "HSE06+rVV10": 0.0, "rev-vdW-DF2": 0.0, "RPBE": 0.0}, "highest_filled_and_lowest_empty_level_from_the_upper_vacuum_eV": {"r²SCAN+rVV10": [-5.41, -2.42], "HSE06+rVV10": [-6.14, -2.23]}, "about": "This is the lowest form that was found from starts near the plain cut. One whose atoms have hopped to other sites could be lower.", "largest_move_as_the_opening_relaxed_A": 0.33}, "free_atom_moment_muB": {"r²SCAN+rVV10": 1.0, "HSE06+rVV10": 1.0, "rev-vdW-DF2": 1.0, "RPBE": 1.0}, "outcome": "From above the atom relaxes as far as it does from below, so no barrier was found on the way in. What holds it back is the depth of its minimum. In r²SCAN+rVV10 the opening holds the atom 7.9 eV more tightly than the perfect sheet does, so getting away costs more than passing.", "energies": {"barrier_from_above_eV": {"r²SCAN+rVV10": 0.0}, "binding_energy_eV": {"r²SCAN+rVV10": 8.52, "HSE06+rVV10": 8.31, "rev-vdW-DF2": 8.01, "RPBE": 7.62}, "deepest_minimum_over_the_solid_metal_eV": {"r²SCAN+rVV10": -4.19}, "deepest_minimum_over_an_adatom_on_the_perfect_sheet_eV": {"r²SCAN+rVV10": -7.91, "HSE06+rVV10": -7.79, "rev-vdW-DF2": -7.44, "RPBE": -7.67}}, "agreement": {"binding_energy": "The 4 functionals span 0.90 eV (11% of r²SCAN+rVV10's value), and agree on the sign."}, "landing_from_above": {"height_A": -0.0, "nearest_neighbours_A": {"N": [2.65, 2.79, 2.79], "B": [2.94, 2.94]}, "guest_hirshfeld_moment_muB": 0.26, "guest_bader_charge_e": 2.04, "largest_move_of_a_sheet_atom_A": 0.25, "cell_moment_muB": {"r²SCAN+rVV10": 1.0, "HSE06+rVV10": 1.0, "rev-vdW-DF2": 1.0, "RPBE": 1.0}, "highest_filled_and_lowest_empty_level_from_the_upper_vacuum_eV": {"r²SCAN+rVV10": [-5.33, -3.23], "HSE06+rVV10": [-5.82, -3.31]}}, "structures": {"about": "Cartesian positions in Å, from r²SCAN+rVV10, of the guest and of 24 of the sheet's atoms about its way.", "cell": [[14.996, 0.0, 0.0], [-7.498, 12.987, 0.0], [0.0, 0.0, 14.0]], "empty": ["B -1.15 3.59 0.00", "N 0.00 2.84 0.00", "N -1.25 5.06 0.00", "B 2.54 -2.80 0.00", "N 2.46 -1.42 0.00", "B 2.79 1.61 0.00", "N 3.77 0.70 0.00", "B 1.15 3.59 0.00", "N 2.49 2.91 0.01", "N 1.25 5.06 0.00", "B 3.69 -0.80 0.00", "N 5.00 -1.45 0.00", "B 3.77 3.64 0.01", "N -5.00 -1.45 0.00", "N -3.77 0.70 0.00", "B -2.54 -2.80 0.00", "N -1.28 -3.61 0.00", "B -3.69 -0.80 0.00", "N -2.46 -1.42 0.00", "B -2.79 1.61 0.00", "B -3.77 3.64 -0.01", "N -2.49 2.91 -0.01", "B 0.00 -3.22 0.00", "N 1.28 -3.61 0.00"], "landing_from_above": ["Y 0.00 0.08 0.00", "B -1.19 3.54 -0.01", "N 0.00 2.73 -0.01", "N -1.24 5.01 -0.01", "B 2.47 -2.80 -0.01", "N 2.38 -1.37 0.00", "B 2.59 1.49 0.01", "N 3.75 0.72 0.01", "B 1.19 3.54 0.00", "N 2.50 2.88 0.00", "N 1.24 5.01 -0.01", "B 3.67 -0.74 0.00", "N 4.97 -1.44 0.00", "B 3.76 3.62 0.01", "N -4.97 -1.44 0.00", "N -3.75 0.72 0.01", "B -2.47 -2.80 0.00", "N -1.25 -3.60 -0.01", "B -3.67 -0.74 0.00", "N -2.38 -1.37 0.00", "B -2.59 1.49 0.00", "B -3.76 3.62 0.00", "N -2.50 2.88 0.00", "B 0.00 -2.97 -0.01", "N 1.25 -3.60 -0.01"]}, "run_times": ["relaxation with r²SCAN+rVV10 in our DFT code (2 atoms): 4 s on 8 vCPUs (AMD EPYC).", "starting structures, relaxed by the learned potential PET-MAD-S 1.6 (66 atoms): 75 s on 4 vCPUs (AMD EPYC).", "r²SCAN+rVV10 relaxations in our DFT code, with searches for lower electronic states, 21 runs (66 to 67 atoms): 25 to 585 s each on 16 vCPUs (AMD EPYC, AMD EPYC 9755, Intel Xeon).", "a search for resting places and paths, by the learned potential PET-MAD-S 1.6 (67 atoms): 132 s on 8 vCPUs (AMD EPYC).", "single points in our DFT code, with searches for lower electronic states, by r²SCAN+rVV10, rev-vdW-DF2, RPBE, 3 runs (1 to 67 atoms): 45 to 255 s each on 16 vCPUs (AMD EPYC, AMD EPYC 9755, Intel Xeon).", "HSE06+rVV10 single point in our DFT code, started from r²SCAN+rVV10's, with searches for lower electronic states (67 atoms): 48 s on one H100.", "HSE06+rVV10 single point in our DFT code, started from r²SCAN+rVV10's, with searches for lower electronic states, 2 runs (1 to 66 atoms): 21 s each on one H200.", "r²SCAN+rVV10 relaxation of the solid metal in our DFT code (2 atoms): 53 s on 8 vCPUs (AMD EPYC)."]}